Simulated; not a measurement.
{"formula": "Ge2SeI2", "space_group": "R-3m", "property": "band gap", "method": {"name": "HSE06, without phonons or spin–orbit coupling, but for the values that name the coupling", "program": "dft", "known_error": "In our tests on 150 semiconductors to which it gave 1 to 4 eV, HSE06 missed the measured gap by 0.3 eV on average, and was up to about 1 eV too narrow in ionic ones."}, "notes": ["The change that spin–orbit coupling makes to the gap is from HSE06 made self-consistent with it.", "In our tests on 16 gaps under 4 eV, HSE06 with the coupling was 0.2 eV narrower than measured on average, and it can be 1 eV narrower in an ionic crystal."], "caution": "The crystal's structure or ground state is in some doubt; see the notes after the results.", "structure": {"cell": {"a": 4.102, "c": 30.437}, "sites": [["Ge", "6c", 0, 0, 0.3842], ["Se", "3a", 0, 0, 0], ["I", "6c", 0, 0, 0.2228]], "relaxed_in": "r²SCAN+rVV10", "starting_structure": "a calculated one from the Alexandria database"}, "values": {"band_gap_eV": 1.45, "gap_type": "direct", "valence_top_at": "Γ", "conduction_bottom_at": "Γ", "least_direct_gap_eV": 1.45, "band_gap_with_spin_orbit_eV": 1.36, "least_direct_gap_with_spin_orbit_eV": 1.36}, "ground_state": {"method": "r²SCAN+rVV10", "program": "dft", "energy_above_hull_meV_per_atom": 46, "band_gap_eV": 1.16, "band_gap_with_spin_orbit_eV": 1.06, "magnetic_order": "none"}, "notes_on_the_results": {"notes": ["The remaining notes are on the crystal's structure and ground state.", "The crystal's relaxation moved far from the starting structure.", "The crystal's relaxation began in space group C2/m with 5 atoms in the primitive cell, and ended within 0.03 Å of the higher symmetry of space group R-3m."]}, "run_times": {"this_property": ["HSE06 single point with band energies (5 atoms, 120 k-points, bands at 3 k-points): 21 s on 16 vCPUs (AMD EPYC).", "HSE06 single point (5 atoms, 30 k-points): 8 s on 16 vCPUs (Intel Xeon).", "HSE06+SOC single point (5 atoms, 30 k-points): 37 s on 16 vCPUs (Intel Xeon).", "Together these used 18 vCPU-minutes."]}}